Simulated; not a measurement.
{"material": "amorphous La₀.₆Ga₀.₄O₁.₅ on monolayer WS₂", "family": "amorphous insulators on monolayer channels", "design": {"channel": "WS2", "host": "La", "guest": "Ga", "share": 0.4, "nitrogen": 0}, "what": "one periodic stack of amorphous La₀.₆Ga₀.₄O₁.₅ and monolayer WS₂, with two interfaces", "formula": "Ga18La26W12H8O70S24", "method": "A stack is periodic, with one perfect trigonal prismatic sheet of 12 formula units between the two faces of a film of the insulator. The film was melted and quenched alone by the learned potential PET-MAD, with every mass set to 25 u, and four hydrogens on each face, which extra anions balance (two H₂O in an oxide). Restraints kept it within 21 Å, the anions apart, and each hydrogen on an anion near its face. That potential, with D3's dispersion, laid the sheet on the film and set the stack's height. Then r²SCAN+rVV10 relaxed its atoms for up to about eight steps at Γ, and r²SCAN at one other k-point lined up the sheet and the film's middle by the potentials at their atoms. The insulator's edges are medians over 6 cells of the glass alone, which PET-MAD quenched and r²SCAN relaxed. They are from PBE0 with 1/ε∞ of exact exchange, in one snapshot of PET-MAD's zero-point and 300 K vibrations. The sheet is cut from the 2H crystal, as r²SCAN+rVV10 relaxes that. Its edges are the free sheet's in HSE06, each moved as spin–orbit coupling moves r²SCAN's. The code is our DFT code, but for the crystal, the spin–orbit shifts and the glass's ε∞, which are VASP's.", "check_against_measurements": {"summary": "This method failed its check, against 20 barriers for holes by photoemission on MoS₂ and WS₂ of one or more layers. A change of insulator was 1.31 eV off (root mean square), where 0.5 was allowed and predicting no change gives 1.28. The values were 1.0 eV off, and the worst, one each of TiO₂ and ZnO, 2.5 eV. Three changes of channel on silica were 0.95 eV off, against 0.57. Six conduction edges by internal photoemission were from 0.4 eV too low to 1.4 eV too high. These figures are from before hydrogen was tethered to the anions in the melt. The channel's gap, which the barrier for electrons subtracts, is unchecked, as are the density, the permittivity and the bonds.", "properties": {}}, "caveats": ["The barriers rest on the dipoles of the film's faces, which the potential and the assumed amount of hydrogen set, and the standard errors leave that out. The potential feels no long-range field, and nothing keeps a film unpolarised. So a stack's barriers are for the film's middle, between faces whose own can differ by 2 eV. An insulator that is grown on a sheet may meet it quite differently, and its screening of the sheet's gap isn't included.", "A stack has a gap if r²SCAN gives it over 0.3 eV at its one k-point. The others are averaged in, and the mean is unsound if they are the majority.", "By our own rule, a cell is partly crystallised if its cations' strongest Bragg peak is over half a perfect crystal's. Glassy ones have 0.15 to 0.4 of it, and some lie between.", "The hybrid's gaps of these glasses can miss those of real films by about 2 eV either way. Silica's is 9.9 eV against a measured 8.9 (Afanas'ev and Stesmans, 2000).", "The quick quench leaves defects in some films, such as molecules of water, or silicon with under four anions."], "this_stack": {"electron_barrier_ev": 2.46, "hole_barrier_ev": 0.809, "r2scan_gap_at_one_k_point_ev": 1.688}, "mean_of_all_stacks": {"electron_barrier_ev": 2.59, "hole_barrier_ev": 0.679, "percent_with_a_gap": 100.0}, "partly_crystallised": false, "strongest_bragg_peak_of_the_cations": 0.226, "closest_pair_across_without_hydrogen": {"atoms": "S–O", "angstrom": 2.95}, "hydrogens_on_no_anion": 0, "oxygens_with_two_or_more_hydrogens": 0, "quench_ps": 15.6, "structure_from_learned_potential": {"lattice_angstrom": [[10.97, 0.0, 0.0], [-5.485, 9.5, 0.0], [0.0, 0.0, 24.31]], "sites_fractional": [["W", 0.1642, 0.6674, 0.0616], ["S", 0.8323, 0.3338, 0.9986], ["S", 0.831, 0.3339, 0.1268], ["W", 0.3329, 0.0017, 0.062], ["S", 0.9974, 0.6681, 0.998], ["S", 0.9986, 0.667, 0.1265], ["W", 0.1652, 0.1682, 0.062], ["S", 0.8332, 0.8361, 0.9983], ["S", 0.8309, 0.833, 0.1269], ["W", 0.3327, 0.501, 0.0605], ["S", 0.9967, 0.1656, 0.9987], ["S", 0.9988, 0.1669, 0.1272], ["W", 0.4971, 0.8323, 0.0618], ["S", 0.1633, 0.4993, 0.9974], ["S", 0.1659, 0.5012, 0.1251], ["W", 0.4999, 0.3343, 0.0606], ["S", 0.1659, 0.0017, 0.9991], ["S", 0.166, 0.0021, 0.1264], ["W", 0.6649, 0.6671, 0.0613], ["S", 0.3309, 0.3325, 0.9965], ["S", 0.3353, 0.3364, 0.1239], ["W", 0.8312, 0.0002, 0.0633], ["S", 0.4989, 0.6676, 0.9965], ["S", 0.4982, 0.6665, 0.1254], ["W", 0.6643, 0.1671, 0.0626], ["S", 0.331, 0.8341, 0.9975], ["S", 0.3315, 0.8344, 0.1258], ["W", 0.8315, 0.5009, 0.0622], ["S", 0.4992, 0.1665, 0.9972], ["S", 0.4982, 0.1685, 0.1259], ["W", 0.9982, 0.8339, 0.0628], ["S", 0.667, 0.5015, 0.9965], ["S", 0.6648, 0.5009, 0.1257], ["W", 0.9974, 0.3324, 0.0628], ["S", 0.6645, 0.9997, 0.9989], ["S", 0.6623, 0.9991, 0.1267], ["O", 0.4305, 0.3963, 0.8481], ["La", 0.8133, 0.6794, 0.7028], ["Ga", 0.826, 0.0068, 0.7374], ["La", 0.89, 0.6234, 0.8508], ["O", 0.0159, 0.2358, 0.4475], ["O", 0.8859, 0.0102, 0.3655], ["O", 0.759, 0.3746, 0.8726], ["Ga", 0.1507, 0.3428, 0.7326], ["O", 0.8797, 0.5343, 0.3831], ["O", 0.3528, 0.8751, 0.7701], ["O", 0.7084, 0.1183, 0.5485], ["La", 0.769, 0.9, 0.576], ["La", 0.0643, 0.7646, 0.3378], ["O", 0.1278, 0.4401, 0.6758], ["O", 0.678, 0.4391, 0.4986], ["Ga", 0.2418, 0.2778, 0.8372], ["La", 0.3501, 0.3825, 0.3717], ["O", 0.4398, 0.4761, 0.5376], ["O", 0.8969, 0.8487, 0.633], ["O", 0.7114, 0.0156, 0.4538], ["La", 0.6569, 0.3316, 0.4029], ["O", 0.7921, 0.1304, 0.884], ["O", 0.9663, 0.4066, 0.2714], ["O", 0.6108, 0.6785, 0.7268], ["O", 0.2564, 0.5169, 0.4303], ["La", 0.0202, 0.388, 0.867], ["O", 0.9327, 0.8063, 0.4095], ["La", 0.1667, 0.6531, 0.7304], ["O", 0.4738, 0.2633, 0.339], ["O", 0.0785, 0.1998, 0.8753], ["La", 0.0174, 0.4086, 0.3812], ["Ga", 0.3437, 0.0818, 0.3222], ["La", 0.0673, 0.0512, 0.4328], ["O", 0.134, 0.3161, 0.3323], ["O", 0.742, 0.0063, 0.672], ["O", 0.6369, 0.2154, 0.2479], ["O", 0.904, 0.814, 0.2918], ["Ga", 0.5713, 0.0293, 0.4944], ["O", 0.3537, 0.9152, 0.613], ["O", 0.9657, 0.1537, 0.5541], ["O", 0.0984, 0.6212, 0.8785], ["La", 0.8841, 0.9609, 0.8669], ["O", 0.1978, 0.9965, 0.5077], ["La", 0.3644, 0.7433, 0.3895], ["Ga", 0.0697, 0.5954, 0.5939], ["O", 0.1694, 0.0448, 0.3475], ["O", 0.0578, 0.7747, 0.7804], ["O", 0.2353, 0.5975, 0.5747], ["La", 0.1287, 0.9199, 0.6085], ["O", 0.6343, 0.5131, 0.6479], ["Ga", 0.6442, 0.0634, 0.8309], ["O", 0.7679, 0.2142, 0.3544], ["O", 0.5987, 0.2632, 0.5874], ["O", 0.4391, 0.7606, 0.8708], ["O", 0.2819, 0.2649, 0.4567], ["O", 0.7912, 0.0728, 0.2584], ["O", 0.2072, 0.2712, 0.2377], ["O", 0.9741, 0.4614, 0.7843], ["La", 0.4445, 0.5676, 0.6524], ["La", 0.9065, 0.6442, 0.4707], ["La", 0.7296, 0.7497, 0.3537], ["O", 0.3638, 0.9297, 0.3386], ["O", 0.5138, 0.1404, 0.4637], ["La", 0.2036, 0.4949, 0.2569], ["O", 0.2458, 0.1185, 0.8065], ["Ga", 0.7469, 0.3327, 0.5388], ["La", 0.2781, 0.8545, 0.8579], ["O", 0.7937, 0.358, 0.6786], ["Ga", 0.8071, 0.2425, 0.2744], ["O", 0.3809, 0.7206, 0.6886], ["O", 0.1773, 0.6192, 0.3327], ["La", 0.4988, 0.9619, 0.695], ["O", 0.4989, 0.0706, 0.8628], ["O", 0.4036, 0.8552, 0.5027], ["Ga", 0.5978, 0.5627, 0.4949], ["O", 0.5374, 0.7721, 0.5911], ["Ga", 0.74, 0.0418, 0.3769], ["O", 0.1625, 0.7589, 0.4282], ["Ga", 0.8029, 0.3662, 0.7537], ["Ga", 0.3806, 0.7826, 0.5791], ["Ga", 0.111, 0.9613, 0.7674], ["O", 0.3281, 0.0301, 0.2472], ["La", 0.9139, 0.2481, 0.6389], ["Ga", 0.2306, 0.8537, 0.4916], ["Ga", 0.3149, 0.1928, 0.6814], ["O", 0.7554, 0.7306, 0.5117], ["O", 0.4543, 0.5951, 0.321], ["O", 0.4007, 0.719, 0.2419], ["La", 0.2058, 0.4021, 0.5103], ["O", 0.0477, 0.68, 0.6551], ["O", 0.9238, 0.9246, 0.7677], ["O", 0.6776, 0.1805, 0.7708], ["O", 0.8344, 0.3271, 0.472], ["O", 0.0501, 0.8755, 0.883], ["O", 0.924, 0.4228, 0.5741], ["O", 0.5879, 0.5436, 0.4178], ["O", 0.275, 0.1811, 0.6079], ["O", 0.4876, 0.2132, 0.7013], ["O", 0.9712, 0.1918, 0.7319], ["O", 0.7252, 0.4796, 0.7725], ["O", 0.7396, 0.7204, 0.8591], ["O", 0.5958, 0.8804, 0.3473], ["Ga", 0.6268, 0.3453, 0.6547], ["La", 0.5154, 0.9415, 0.2594], ["La", 0.5311, 0.6412, 0.8147], ["O", 0.0867, 0.7283, 0.5409], ["O", 0.1875, 0.0084, 0.6991], ["Ga", 0.8653, 0.1775, 0.4945], ["La", 0.4074, 0.2292, 0.5288], ["O", 0.6981, 0.9455, 0.7977], ["O", 0.3138, 0.3437, 0.7122], ["O", 0.2095, 0.4196, 0.8017], ["La", 0.5135, 0.2601, 0.8077], ["La", 0.0044, 0.0708, 0.2801], ["H", 0.5997, 0.2673, 0.267], ["H", 0.2461, 0.263, 0.2034], ["H", 0.3426, 0.101, 0.2206], ["H", 0.456, 0.6536, 0.2889], ["H", 0.0794, 0.9107, 0.92], ["H", 0.7504, 0.1332, 0.9187], ["H", 0.7198, 0.3309, 0.9074], ["H", 0.4431, 0.7388, 0.909]]}, "structure_after_r2scan": {"lattice_angstrom": [[10.97, 0.0, 0.0], [-5.485, 9.5, 0.0], [0.0, 0.0, 24.31]], "sites_fractional": [["W", 0.1638, 0.6772, 0.0631], ["S", 0.8321, 0.3419, 0.0003], ["S", 0.8304, 0.343, 0.1291], ["W", 0.3321, 0.0109, 0.0627], ["S", 0.9971, 0.6761, 0.9986], ["S", 0.998, 0.6769, 0.1283], ["W", 0.1642, 0.1777, 0.063], ["S", 0.8324, 0.8458, 0.9989], ["S", 0.8303, 0.8413, 0.1281], ["W", 0.3329, 0.5108, 0.062], ["S", 0.9955, 0.1759, 0.9998], ["S", 0.9986, 0.1758, 0.1294], ["W", 0.4963, 0.8413, 0.0631], ["S", 0.1626, 0.5085, 0.9989], ["S", 0.1666, 0.5112, 0.1272], ["W", 0.4995, 0.344, 0.0613], ["S", 0.1654, 0.0118, 0.9993], ["S", 0.1651, 0.0111, 0.1277], ["W", 0.6645, 0.6763, 0.0622], ["S", 0.3306, 0.3428, 0.9971], ["S", 0.3349, 0.3452, 0.1254], ["W", 0.8309, 0.0101, 0.0648], ["S", 0.4984, 0.677, 0.9974], ["S", 0.4986, 0.6757, 0.1272], ["W", 0.664, 0.1764, 0.0642], ["S", 0.3301, 0.8426, 0.9982], ["S", 0.331, 0.8443, 0.1276], ["W", 0.8318, 0.5099, 0.0636], ["S", 0.4997, 0.1765, 0.9978], ["S", 0.497, 0.1783, 0.1271], ["W", 0.9981, 0.8432, 0.0635], ["S", 0.6673, 0.5109, 0.9974], ["S", 0.6638, 0.5098, 0.1271], ["W", 0.997, 0.3416, 0.0648], ["S", 0.664, 0.009, 0.0002], ["S", 0.6615, 0.0079, 0.1287], ["O", 0.4318, 0.3884, 0.8464], ["La", 0.8174, 0.662, 0.6981], ["Ga", 0.8319, 0.0063, 0.7358], ["La", 0.883, 0.6177, 0.8476], ["O", 0.0131, 0.2344, 0.4479], ["O", 0.8828, 0.0097, 0.365], ["O", 0.7965, 0.3888, 0.8835], ["Ga", 0.1581, 0.3394, 0.7345], ["O", 0.8784, 0.535, 0.3847], ["O", 0.3499, 0.894, 0.7688], ["O", 0.7074, 0.0994, 0.5496], ["La", 0.7649, 0.8961, 0.577], ["La", 0.063, 0.7632, 0.338], ["O", 0.1425, 0.4366, 0.6758], ["O", 0.6804, 0.4431, 0.4987], ["Ga", 0.2421, 0.2715, 0.8404], ["La", 0.3462, 0.3779, 0.3696], ["O", 0.4393, 0.4768, 0.5371], ["O", 0.8967, 0.8357, 0.6287], ["O", 0.7074, 0.013, 0.4517], ["La", 0.6544, 0.3317, 0.403], ["O", 0.784, 0.1161, 0.881], ["O", 0.9647, 0.4064, 0.2655], ["O", 0.6246, 0.6692, 0.7245], ["O", 0.2536, 0.5145, 0.4299], ["La", 0.0241, 0.3884, 0.866], ["O", 0.933, 0.8085, 0.4088], ["La", 0.1676, 0.6486, 0.7309], ["O", 0.4753, 0.2611, 0.3369], ["O", 0.0814, 0.1983, 0.8802], ["La", 0.0143, 0.4072, 0.3834], ["Ga", 0.342, 0.0806, 0.3212], ["La", 0.0671, 0.0527, 0.4331], ["O", 0.1251, 0.3119, 0.3325], ["O", 0.7544, 0.0098, 0.6697], ["O", 0.6363, 0.2151, 0.2448], ["O", 0.9027, 0.815, 0.2914], ["Ga", 0.5726, 0.0293, 0.4949], ["O", 0.3406, 0.8871, 0.6233], ["O", 0.9691, 0.1507, 0.5537], ["O", 0.1109, 0.6264, 0.8749], ["La", 0.8791, 0.9539, 0.8621], ["O", 0.1975, 0.9953, 0.5084], ["La", 0.3619, 0.7404, 0.3902], ["Ga", 0.0701, 0.5925, 0.593], ["O", 0.1706, 0.0495, 0.3471], ["O", 0.0539, 0.7684, 0.7789], ["O", 0.2352, 0.5916, 0.5754], ["La", 0.1301, 0.9161, 0.6089], ["O", 0.6277, 0.4943, 0.6457], ["Ga", 0.6256, 0.0392, 0.8313], ["O", 0.7656, 0.2145, 0.3518], ["O", 0.5986, 0.2515, 0.5837], ["O", 0.4744, 0.8104, 0.864], ["O", 0.2823, 0.2644, 0.4549], ["O", 0.7919, 0.0728, 0.2554], ["O", 0.2162, 0.2756, 0.2394], ["O", 0.9754, 0.4532, 0.7815], ["La", 0.4449, 0.5574, 0.6555], ["La", 0.9054, 0.6497, 0.4716], ["La", 0.7289, 0.7505, 0.354], ["O", 0.3542, 0.9231, 0.3365], ["O", 0.5108, 0.1368, 0.4638], ["La", 0.2025, 0.4953, 0.2582], ["O", 0.2362, 0.1044, 0.8099], ["Ga", 0.7498, 0.3371, 0.5376], ["La", 0.2735, 0.8657, 0.8555], ["O", 0.7909, 0.3437, 0.6782], ["Ga", 0.8066, 0.2423, 0.2723], ["O", 0.3946, 0.6964, 0.7161], ["O", 0.1747, 0.6174, 0.3327], ["La", 0.5075, 0.9465, 0.6976], ["O", 0.5013, 0.0826, 0.8646], ["O", 0.4032, 0.8552, 0.5053], ["Ga", 0.5942, 0.5613, 0.493], ["O", 0.5324, 0.7744, 0.6034], ["Ga", 0.7379, 0.043, 0.376], ["O", 0.1627, 0.7584, 0.4283], ["Ga", 0.8, 0.3502, 0.754], ["Ga", 0.3787, 0.7771, 0.5784], ["Ga", 0.108, 0.9554, 0.7659], ["O", 0.3308, 0.0367, 0.2451], ["La", 0.9247, 0.2488, 0.6386], ["Ga", 0.2314, 0.8539, 0.4914], ["Ga", 0.3153, 0.1884, 0.6795], ["O", 0.7469, 0.7331, 0.5083], ["O", 0.4478, 0.5951, 0.3197], ["O", 0.3952, 0.7214, 0.2352], ["La", 0.2041, 0.3988, 0.5105], ["O", 0.0427, 0.6685, 0.6553], ["O", 0.9225, 0.9195, 0.7672], ["O", 0.67, 0.1666, 0.772], ["O", 0.8257, 0.3162, 0.4719], ["O", 0.0397, 0.8648, 0.8856], ["O", 0.9254, 0.4199, 0.5727], ["O", 0.5842, 0.5376, 0.416], ["O", 0.2767, 0.1831, 0.6066], ["O", 0.4833, 0.1951, 0.6972], ["O", 0.9767, 0.1915, 0.7339], ["O", 0.7221, 0.4634, 0.7723], ["O", 0.7338, 0.7164, 0.8567], ["O", 0.5934, 0.8806, 0.3459], ["Ga", 0.6246, 0.3283, 0.6522], ["La", 0.5136, 0.9403, 0.2609], ["La", 0.5244, 0.6451, 0.8063], ["O", 0.0889, 0.7257, 0.5404], ["O", 0.1755, 0.0106, 0.6975], ["Ga", 0.8621, 0.1706, 0.4956], ["La", 0.4073, 0.2307, 0.5277], ["O", 0.6908, 0.9358, 0.7915], ["O", 0.3227, 0.3362, 0.7171], ["O", 0.2132, 0.4157, 0.8038], ["La", 0.4982, 0.2465, 0.7991], ["La", 0.0054, 0.0728, 0.2812], ["H", 0.596, 0.2603, 0.2667], ["H", 0.275, 0.27, 0.2116], ["H", 0.3672, 0.1186, 0.2218], ["H", 0.4585, 0.6559, 0.2877], ["H", 0.0681, 0.9014, 0.9223], ["H", 0.7518, 0.1365, 0.9148], ["H", 0.7092, 0.3088, 0.8961], ["H", 0.4754, 0.7841, 0.9019]]}, "definitions": "The barrier for holes is the channel's valence edge less the insulator's, and that for electrons is the insulator's conduction edge less the channel's. By our own rule, the glass's valence edge passes over one filled level for every 20 anions, which in oxides usually puts it 0.2 to 0.7 eV under the highest, and with nitrogen can put it further. Its conduction edge passes over up to as many empty levels that are spread over fewer than ten atoms.", "run_times": ["r²SCAN and HSE06 on the channel in our DFT code, 2 runs (3 to 12 atoms): 22 to 28 s each on 16 vCPUs (AMD EPYC, Intel Xeon).", "melt, quench and vibrations of the glass with PET-MAD, 6 runs (100 atoms): 925 to 2,149 s each on 4 vCPUs (AMD EPYC, Intel Xeon).", "r²SCAN relaxation of the glass in our DFT code, 6 runs (100 atoms): 144 to 600 s each on 16 vCPUs (AMD EPYC).", "levels of the glass in our DFT code, once with HSE06 and twice with dielectric-dependent PBE0, 6 runs (100 atoms): 343 to 1,923 s each on 16 vCPUs (AMD EPYC, Intel Xeon).", "melt and quench of the film with PET-MAD, 16 runs (122 atoms): 1,922 to 2,741 s each on 4 vCPUs (AMD EPYC).", "relaxation of the sheet on the film with PET-MAD and D3, 16 runs (158 atoms): 393 to 560 s each on 4 vCPUs (AMD EPYC).", "r²SCAN+rVV10 relaxation of the stack in our DFT code, 16 runs (158 atoms): 78 to 249 s each on 16 vCPUs (AMD EPYC, Intel Xeon)."]}